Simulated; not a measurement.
{"formula": "NH4Gd(C2O4)2·H2O", "space_group": "P2/c", "property": "lattice thermal conductivity", "of": {"temperature_K": 600}, "method": {"name": "the phonons' Boltzmann equation with three-phonon, four-phonon and isotope scattering but none by spins, and wave-like tunnelling between branches, on forces from r²SCAN+rVV10", "program": "The DFT code, phono3py 4.13 and FourPhonon 1.3, with our own scripts for the force constants", "known_error": "In our tests near 300 K, some in PBEsol, crystals that were too anharmonic for this method or had imaginary modes came out at 0.3 to 4 times the measured value."}, "notes": ["The crystal is taken as perfectly ordered, and any mixing of its elements on one kind of site, as in a solid solution, would usually lower the conductivity, and greatly if their masses differ widely.", "The forces are those of the ferromagnetic state that was calculated, at 0 K. Heat that the spins carry is left out, and so is their scattering of phonons. That scattering would lower the lattice's part, above all where the spins are disordered. In our test at 300 K, MnF₂, MnO and MnTe, and NiO and Fe₂O₃ with a U, came out at 0.7 to 1.4 times their measured conductivities, but Cr₂O₃ at 3.4 times.", "An element's sites are numbered in the order in which the structure lists them.", "Wavevectors q are in the reciprocal axes of the conventional cell.", "The remaining notes are on the crystal's structure and ground state.", "The gap in r²SCAN+rVV10 is typically 20 to 30% too narrow, by our tests.", "r²SCAN+rVV10 can choose the wrong magnetic order, or give one to a crystal that really has none."], "caution": "Some of these results are doubtful; see the notes after them.", "values": {"conductivity_W_per_m_K": null}, "structure": {"cell": {"a": 8.024, "b": 6.019, "c": 12.01, "beta": 131.31}, "sites": [["N", "2e", 0, 0.01, 0.25], ["H", "4g", 0.047, 0.0867, 0.7037], ["H", "4g", 0.1324, 0.1077, 0.3328], ["H", "4g", 0.3891, 0.1114, 0.1669], ["Gd", "2f", 0.5, 0.6269, 0.25], ["C", "4g", 0.0332, 0.3878, 0.9868], ["C", "4g", 0.4164, 0.4056, 0.4507], ["O", "2f", 0.5, 1.0152, 0.25], ["O", "4g", 0.1195, 0.2549, 0.6046], ["O", "4g", 0.2356, 0.3558, 0.0584], ["O", "4g", 0.3233, 0.4084, 0.3167], ["O", "4g", 0.3848, 0.2631, 0.5117]], "relaxed_in": "r²SCAN+rVV10", "starting_structure": "a calculated one from the Materials Project"}, "ground_state": {"method": "r²SCAN+rVV10", "program": "dft", "energy_above_hull_meV_per_atom": 41, "magnetic_order": "ferromagnetic", "kind_of_order_is_decided_in_this_method": false}, "notes_on_the_results": {"notes": ["The conductivity isn't settled, since the calculation gives its phonons a mean width of 44.2% of their frequencies, counting none as over 100%, which is too wide for the method, whose limit is 8%. That width may be the method's error, since the crystal has stiff bonds, with phonons up to 3560 cm⁻¹, and where such bonds swing, as in a molecular ion, this method can overstate four-phonon scattering. Without four-phonon scattering, whose calculated rates are unsure once they are so high, the mean width would be 8.0%. The fitted force constants give no imaginary phonon.", "Much of the heat would pass by tunnelling between modes, which this method overestimates in a crystal of weakly bound layers, chains or molecules. The solution itself came to 1.61 W/(m K), as a mean over directions. That and the figures below may be far off, and count as no values. In our tests, crystals that were too anharmonic mostly came out at 0.4 to 0.9 times their measured conductivities, but CuI at 4 times. The force constants were fitted to the forces in 70 randomly displaced supercells, with Born charges found by perturbation theory with PBEsol, on the crystal as relaxed in that.", "By direction, the solution came to 1.33 W/(m K) along a, 1.63 along b and 1.47 along c, and its principal values are 1.28, 1.63 and 1.94. The lowest lies 16° from a. The lowest isn't settled, since much of it is tunnelling between modes, which this method overestimates across weakly bound layers or chains.", "The heat capacity is 2.81 MJ/(m³ K). In displacements as large as classical thermal motion's, the cubic forces are 20% of the harmonic ones. The strongest bonds set that figure, which says little of a loosely held atom. Over all the modes, most of which carry little heat, the phonons' widths are on average 44.2% of their frequencies, and would be 8.0% without four-phonon scattering. Four-phonon collisions make 65% of the scattering of those that carry the heat.", "Half of the heat is carried by phonons below 47 cm⁻¹, and nine tenths below 250, in a spectrum that reaches 3560 and whose widest gap runs from 1766 to 3199. Half is carried by free paths of over 0.78 nm, in modes that hold 0.56% of the heat capacity. Half is carried by phonons that are faster than 1.9 km/s, and half by those that live longer than 0.36 ps. These medians follow whichever modes still carry the heat, so more scattering can raise them.", "By frequency, in steps of 50 cm⁻¹ from zero, the shares of the heat are 54, 20, 6, 6, 4, 5, 0 and 1%, with 5% above 400. By branch, counted from the lowest at each wavevector, the first 6 carry 10, 22, 32, 2, 1 and 2%, and the other 120 together 31%.", "These are the 8 modes with the largest shares of the heat on this mesh of 105 wavevectors, each with its number of equivalent wavevectors, its frequency, speed and lifetime, and their joint share: branch 3 at q = (0, 1/7, 0), ×2, 33 cm⁻¹, 3.9 km/s, 3.0 ps, 15.8%; branch 2 at q = (0, 1/7, 0), ×2, 20 cm⁻¹, 2.3 km/s, 3.1 ps, 5.6%; branch 3 at q = (1/5, 1/7, −1/3), ×4, 45 cm⁻¹, 2.8 km/s, 0.57 ps, 3.1%; branch 3 at q = (0, 1/7, 1/3), ×4, 48 cm⁻¹, 3.0 km/s, 0.40 ps, 2.8%; branch 2 at q = (1/5, 0, −1/3), ×2, 19 cm⁻¹, 4.4 km/s, 0.32 ps, 2.7%; branch 3 at q = (0, 0, 1/3), ×2, 45 cm⁻¹, 3.1 km/s, 0.52 ps, 2.5%; branch 2 at q = (1/5, 0, 0), ×2, 25 cm⁻¹, 1.9 km/s, 1.4 ps, 2.4%; branch 2 at q = (0, 3/7, 1/3), ×4, 56 cm⁻¹, 3.2 km/s, 0.41 ps, 2.2%. The modes nearest Γ also stand for the longer waves that the mesh misses, so their shares, and those of the lowest frequencies, depend on the mesh. The four-phonon rates are sampled at random, so the lifetime and share of a mode that is scattered mostly that way can be far off.", "It would be 18% higher without four-phonon scattering, the same with one isotope of each element, and the same by relaxation times. Tunnelling between modes gives 95% of it, or 1.5 W/(m K), which is left out of the shares of the heat above. In grains of 100 nm, whose walls scatter every phonon, it is 1.61 W/(m K), or 100% as much. That includes 1.5 W/(m K) of tunnelling, which was calculated again with the walls' scattering added to the modes' widths. Of the heat in those grains, tunnelling aside, half is carried below 48 cm⁻¹ and nine tenths below 252, and the lowest three branches carry 63%. Tunnelling isn't calculated again for the mean values without four-phonon scattering and with one isotope of each element, but is held at 1.5 W/(m K).", "By the fitted force constants, the lowest optical mode at Γ is 57 cm⁻¹, with 81% of its kinetic energy on O (29% on O1 and 19% on O5) and 10% on N; and the lowest mode of the waves that double the cell, at q = (1/2, 0, 0), is 25 cm⁻¹, moving the atoms mostly along c, with 49% of its kinetic energy on Gd and 43% on O (13% on O1 and 11% on O4). Under 40 cm⁻¹ the fit can be off by tens of cm⁻¹, and can hide a weak instability. A mode can be low because its atoms are heavy, so these shares needn't show which atom is held most loosely.", "At 600 K its phonons are strongly damped. Heat then also shifts their frequencies, which is left out, and can change the value by a third or more. The widths and the four-phonon share may be too high, and the conductivity too low, since the crystal has stiff bonds, with phonons up to 3560 cm⁻¹, and where such bonds swing, as in a molecular ion, this method can overstate four-phonon scattering. Hydrogen's zero-point motion is large, and its effect on the force constants is left out. In our test, r²SCAN gave LiH 1.5 times its measured conductivity, and NaH 3 times a pressed pellet's.", "A separate calculation of its harmonic spectrum, by frozen waves, found no imaginary mode at its own wavevectors.", "The remaining notes are on the crystal's structure and ground state.", "The magnetic order is undecided, since the lowest states are too close to rank with confidence."]}, "run_times": {"this_property": ["Drawing of randomly displaced supercells: 8 s on 4 vCPUs (AMD EPYC).", "r²SCAN+rVV10 single point, 74 runs (spin-polarised): from 16 s (126 atoms, 2 k-points) to 87 s (210 atoms, 6 k-points) on 16 vCPUs (AMD EPYC), summing to 48 min.", "PBEsol single point (42 atoms, 24 k-points, spin-polarised): 12 s on 16 vCPUs (AMD EPYC).", "PBEsol relaxation, 2 runs (42 atoms, spin-polarised): 21 s (90 k-points, 2 steps) and 23 s (24 k-points, 9 steps) on 16 vCPUs (AMD EPYC).", "PBEsol single point with band energies, 3 runs (42 atoms, 90 k-points, spin-polarised): from 23 s (bands at 20 k-points) to 27 s (bands at 17 k-points) on 16 vCPUs (AMD EPYC), summing to 77 s.", "PBEsol DFPT permittivity and Born charges with their ground state (42 atoms, 24 k-points, further k-points of its own for the field's response, spin-polarised): 54 s on 16 vCPUs (AMD EPYC).", "phono3py and FourPhonon, phonon Boltzmann transport with three-phonon scattering and randomly sampled four-phonon processes, after a fit of force constants to given forces (42 atoms, 105 three-phonon q-points): 13 min on 16 vCPUs (AMD EPYC).", "Together these used 17 vCPU-hours."]}}